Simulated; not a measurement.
{"formula": "Cs2NaHgCl5", "space_group": "Cmc2_1", "property": "electric field gradients and quadrupole couplings", "method": {"name": "r²SCAN+rVV10", "program": "dft", "known_error": "These runs use's own PAW data, which differ from the ground state's."}, "notes": ["The gradients are for atoms at rest. Vzz is the tensor's principal value of largest size. A coupling is the size of eQVzz/h, for the isotope's tabulated quadrupole moment Q (Stone, IAEA, INDC(NDS)-0833, 2021). A site's number counts its element's sites in the structure's order.", "Spin–orbit coupling is left out, which can move the gradients at and beside Hg. In our tests it moved some heavy elements' by next to nothing, and Bi's in Bi₂Se₃ by over half.", "We haven't compared a gradient at Hg with measurement, so the known error doesn't cover it.", "The remaining notes are on the crystal's structure and ground state.", "The gap of a halide in r²SCAN+rVV10 is typically 25 to 35% too narrow, by our tests."], "caution": "Some of these results are doubtful; see the notes after them.", "structure": {"cell": {"a": 4.44, "b": 19.038, "c": 13.675}, "sites": [["Cs", "4a", 0, 0.1124, 0], ["Cs", "4a", 0, 0.1375, 0.3924], ["Na", "4a", 0, 0.4426, 0.2437], ["Hg", "4a", 0, 0.2097, 0.6768], ["Cl", "4a", 0, 0.0773, 0.6453], ["Cl", "4a", 0, 0.2853, 0.0518], ["Cl", "4a", 0, 0.3109, 0.3152], ["Cl", "4a", 0, 0.3395, 0.6949], ["Cl", "4a", 0, 0.4949, 0.9108]], "relaxed_in": "r²SCAN+rVV10", "starting_structure": "a calculated one from the Alexandria database"}, "values": {"sites": {"Cs1": {"Vzz_1e21_V_per_m2": -8.92, "asymmetry": 0.42, "isotope": "133Cs", "quadrupole_coupling_size_MHz": 0.74, "highest_NQR_line_MHz": 0.156}, "Cs2": {"Vzz_1e21_V_per_m2": -3.91, "asymmetry": 0.66, "isotope": "133Cs", "quadrupole_coupling_size_MHz": 0.324, "highest_NQR_line_MHz": 0.066}, "Na": {"Vzz_1e21_V_per_m2": 0.97, "asymmetry": 0.86, "isotope": "23Na", "quadrupole_coupling_size_MHz": 2.43, "highest_NQR_line_MHz": 1.36}, "Hg": {"Vzz_1e21_V_per_m2": -24.9, "asymmetry": 0.61, "Vzz_axis": "towards a neighbouring Cl", "isotope": "201Hg", "quadrupole_coupling_size_MHz": 233, "highest_NQR_line_MHz": 124}, "Cl1": {"Vzz_1e21_V_per_m2": 13.2, "asymmetry": 0.02, "isotope": "35Cl", "quadrupole_coupling_size_MHz": 26.0, "highest_NQR_line_MHz": 13.0}, "Cl2": {"Vzz_1e21_V_per_m2": -7.46, "asymmetry": 0.96, "isotope": "35Cl", "quadrupole_coupling_size_MHz": 14.7, "highest_NQR_line_MHz": 8.41}, "Cl3": {"Vzz_1e21_V_per_m2": 5.08, "asymmetry": 0.84, "isotope": "35Cl", "quadrupole_coupling_size_MHz": 10.0, "highest_NQR_line_MHz": 5.57}, "Cl4": {"Vzz_1e21_V_per_m2": 16.2, "asymmetry": 0.08, "isotope": "35Cl", "quadrupole_coupling_size_MHz": 32.0, "highest_NQR_line_MHz": 16.0}, "Cl5": {"Vzz_1e21_V_per_m2": 1.44, "asymmetry": 0.06, "isotope": "35Cl", "quadrupole_coupling_size_MHz": 2.85, "highest_NQR_line_MHz": 1.42}}}, "ground_state": {"method": "r²SCAN+rVV10", "program": "dft", "energy_above_hull_meV_per_atom": 61, "magnetic_order": "none"}, "notes_on_the_results": {"notes": ["Where the asymmetry is near 1, Vzz's sign and axis say little."]}, "run_times": {"this_property": ["r²SCAN+rVV10 single point with electric field gradients (18 atoms, 80 k-points): 66 s on 4 vCPUs (Intel Xeon)."]}}